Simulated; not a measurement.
{"formula": "Bi2O2S", "space_group": "P-3m1", "property": "elastic stiffness", "method": {"name": "r²SCAN, from the stresses under strains of about 1% with the atoms relaxed, at 0 K", "program": "dft", "known_error": "In our tests of r²SCAN on semiconductors and insulators without moments, the bulk modulus was typically 6% from the measured one (167 crystals), and the shear modulus 4%, mostly too high (57)."}, "notes": ["The constants are the independent ones, in Voigt's notation, with x along a and y in the plane of a and b.", "The first three moduli are a polycrystal's, as Hill's means of Reuss's and Voigt's bounds, and they give the sound speeds and the Debye temperature. The hydrostatic bulk modulus is a single crystal's, in the limit of zero pressure. The minimum conductivity is Cahill's estimate of what vibrations alone would carry in the same solid fully disordered, at high temperature, and isn't the crystal's.", "An elastically stable crystal can still have unstable vibrations.", "The values leave out spin–orbit coupling.", "The remaining notes are on the crystal's structure and ground state.", "Without spin–orbit coupling, the gap in r²SCAN of a compound of Pb, Bi or Po can be far wider than the real one, as it is in PbTe and Bi₂Te₃.", "With spin–orbit coupling a gap in r²SCAN is usually too narrow, so it needn't be nearer the real one than the gap without."], "caution": "The crystal's structure or ground state is in some doubt; see the notes after the results.", "structure": {"cell": {"a": 3.964, "c": 6.794}, "sites": [["Bi", "2d", "1/3", "2/3", 0.2788], ["O", "2d", "1/3", "2/3", 0.6205], ["S", "1a", 0, 0, 0]], "relaxed_in": "r²SCAN", "starting_structure": "a calculated one from the Open Quantum Materials Database"}, "values": {"bulk_modulus_GPa": 106, "shear_modulus_GPa": 44.1, "young_modulus_GPa": 116, "poisson_ratio": 0.32, "elastically_stable": true, "elastic_constants_GPa": {"C11": 152, "C12": 77.7, "C13": 82.0, "C33": 164, "C44": 57.7, "C14": -8.2}, "density_g_per_cm3": 8.66, "hydrostatic_bulk_modulus_GPa": 105, "bulk_modulus_bounds_GPa": [105, 106], "shear_modulus_bounds_GPa": [42.5, 45.6], "universal_anisotropy_index": 0.36, "bulk_over_shear_modulus": 2.4, "young_moduli_along_x_y_z_GPa": [96.6, 96.6, 106], "linear_compressibilities_along_x_y_z_per_TPa": [3.39, 3.39, 2.69], "longitudinal_sound_speed_km_per_s": 4.36, "transverse_sound_speed_km_per_s": 2.26, "mean_sound_speed_km_per_s": 2.52, "debye_temperature_K": 284, "minimum_lattice_thermal_conductivity_W_per_m_K": 0.71}, "ground_state": {"method": "r²SCAN", "program": "dft", "energy_above_hull_meV_per_atom": 40, "magnetic_order": "none"}, "notes_on_the_results": {"notes": ["The remaining notes are on the crystal's structure and ground state.", "The crystal lies 40 meV per atom above another structure of this formula, one from the Materials Project in space group Pnnm."]}, "run_times": {"this_property": ["r²SCAN relaxation in a fixed cell for the elastic constants, 5 runs (5 atoms, 243 k-points): from 8 s (1 step) to 19 s (4 steps) on 4 vCPUs (AMD EPYC), summing to 79 s."]}}